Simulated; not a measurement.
{"step": "CH3OH* → CH3O* + H*", "face": "PtSi(011)", "about": "Part of a network of reactions for the thermal atomic layer deposition of PtSi on itself. The slab was cut from the crystal at rev-vdW-DF2's lattice (a = 5.657, b = 3.626, c = 5.967 Å), and is 8.2 Å thick, with its lowest 50% of atoms held and Si outermost. In rev-vdW-DF2 it had the lowest surface energy of 37 endings of 9 low-index faces that aren't polar, each in its smallest cell, at chemical potentials midway between those of the film's equilibria with its two neighbouring solids. In rev-vdW-DF2's tests of this slab with Cl, CO and an adatom, a finer k-mesh than the energies' moved an energy of adsorption by up to 0.02 eV (1.4%), and more held layers by 0.11 eV (9.7%), where the percentages are of those energies' mean size.", "method": "Plane-wave PAW DFT in our DFT code. rev-vdW-DF2 made the structures and vibrations, from starts that learned potentials proposed, and r²SCAN+rVV10, optB88-vdW and RPBE are single points on those structures. optB88-vdW is close kin to rev-vdW-DF2, so their agreement shows little, and RPBE has no dispersion, so it binds large fragments too weakly. A star marks what is adsorbed. Each fragment is alone in its cell on a clean face, where a film that grows is crowded and rough. Energies are electronic, with no zero-point energy unless they say so. The slab is Pt48Si48, with its lowest 48 atoms held, in a cell of 1.58 nm² by 25 Å, with a dipole correction. Its k-mesh is 2×2 shifted for structures and 2×2 shifted for energies, which are extrapolated from a Gaussian smearing of 0.2 eV. Each energy had a search for lower electronic states. rev-vdW-DF2's also tested for a magnet, and the other methods have spin only where it found one. Wavenumbers are with the slab held still, so by the reduced mass the stretch of a bond to one of its atoms is too low, by up to about half where that atom is much the lighter. Reactants and products are each at their lowest found, and apart, from runs that aren't among those timed here. Free molecules and solids were relaxed in rev-vdW-DF2 too, in cells and meshes of their own, and each method has one cutoff for them and the slab. Atoms count as bonded within 1.22 times the sum of their covalent radii plus 0.1 Å, and hollows of different stacking aren't told apart.", "search": "The learned potential PET-MAD began 18 scans and 40 guesses with the bonds half made, and refined the lowest, which it also tried at 24 other places. Another learned potential climbed from 32 copies of the lowest tops. DFT tried 4 of the lowest paths, and a lower one may exist. Moves between sites and conformers are taken to be faster than the step. One calculator jumped between all these structures, which is the likely cause of any warning on its trajectory's energy.", "known_errors": ["Against 15 barriers of small molecules on Ru, Rh, Ir and NiAl, derived from measurements (three are those of functionals that match molecular beams, one of them RPBE), the mean absolute error was 0.41 eV (46% of the mean size) in rev-vdW-DF2, 0.50 (55%) in r²SCAN+rVV10, 0.35 (39%) in optB88-vdW and 0.16 (18%) in RPBE. On average rev-vdW-DF2 put the 7 from the gas 0.56 eV (77%) too low, the 5 splittings on the surface 0.29 eV (31%) too low and the 3 recombinations 0.28 eV (22%) too high. In rev-vdW-DF2, 29 differences between them of over 0.2 eV (0.87 on average) were 58% off, and 86% had the right sign. So rev-vdW-DF2 missed our pass mark (0.2 eV and 25%, with differences under 50% off and 85% right in sign). RPBE met it. Trends between faces are barely tested. No measured case had a halogen, a precursor or a large ligand, or was on Mo or a silicide.", "A random 162 steps were searched again on PET-MAD alone, about three times as hard and from another seed. In rev-vdW-DF2 its top was over 0.1 eV lower (about 14% of a typical barrier) in 24, and that much higher in 11. Only 10 of the lower ones were converged saddles that lead to the products, and those were at most 0.5 eV lower.", "As a test of the program alone, VASP made r²SCAN+rVV10 single points on the same structures for 1099 steps of smaller fragments without spin. Its barriers differed from our DFT code's by a mean 0.004 eV (0.6% of their mean size), and by at most 0.03."], "outcome": "The top is a saddle that was converged on DFT's forces, with a negative curvature along its mode. DFT relaxations from its two sides gave the structures before and after it. Those could stop at 0.05 eV/Å, so either may be a shelf and no true minimum.", "top_above_the_reactants_eV": {"rev-vdW-DF2": 0.29, "r²SCAN+rVV10": 0.33, "optB88-vdW": 0.31, "RPBE": 0.37, "range": "0.08 eV, 25% of their mean size (0.04 eV without RPBE)"}, "top_above_the_free_molecule_eV": {"rev-vdW-DF2": -0.52, "r²SCAN+rVV10": -0.69, "optB88-vdW": -0.5, "RPBE": 0.12, "range": "0.81 eV, 177% of their mean size (0.19 eV without RPBE)", "signs": "differ, but only by RPBE's"}, "reaction_energy_eV": {"rev-vdW-DF2": -1.47, "r²SCAN+rVV10": -1.65, "optB88-vdW": -1.53, "RPBE": -1.54, "range": "0.18 eV, 12% of their mean size (0.18 eV without RPBE)", "signs": "agree"}, "rates": {"about": "By transition-state theory, at kT/h over the highest in free energy of the top and the two sides, with no tunnelling, diffusion or count of equivalent paths. Where two fragments meet, a constant is per site, and is to be multiplied by both coverages. The adsorbate's atoms vibrate harmonically on a rigid slab, with imaginary modes and those under 50 cm⁻¹ raised to that, which understates the entropy of what is loosely bound.", "°C": [200, 300, 400], "forward": {"rev-vdW-DF2_zero_point_change_to_the_top_eV": -0.17, "rev-vdW-DF2_prefactor_over_the_top_at_300_°C_per_s": "2.7e+12", "log10_rate_constant_per_s": {"rev-vdW-DF2": [11.1, 11.4, 11.6], "r²SCAN+rVV10": [10.6, 11.0, 11.2], "optB88-vdW": [10.9, 11.2, 11.4], "RPBE": [10.3, 10.7, 11.0], "range": [0.8, 0.7, 0.6], "range_without_RPBE": [0.5, 0.4, 0.4]}}, "backward": {"rev-vdW-DF2_zero_point_change_to_the_top_eV": -0.06, "rev-vdW-DF2_prefactor_over_the_top_at_300_°C_per_s": "3.8e+12", "log10_rate_constant_per_s": {"rev-vdW-DF2": [-5.5, -2.4, -0.1], "r²SCAN+rVV10": [-7.9, -4.3, -1.8], "optB88-vdW": [-6.5, -3.1, -0.7], "RPBE": [-7.1, -3.7, -1.2], "range": [2.4, 1.9, 1.7], "range_without_RPBE": [2.4, 1.9, 1.7]}}, "from_the_gas": {"about": "Of an ideal gas that is trapped at every collision, and then either leaves or takes this step, on 15 sites a nm².", "collisions_per_site_and_s_at_10_Pa": [14000.0, 13000.0, 12000.0], "log10_chance_per_collision": {"rev-vdW-DF2": [0.0, 0.0, 0.0], "r²SCAN+rVV10": [0.0, 0.0, 0.0], "optB88-vdW": [0.0, 0.0, -0.1], "RPBE": [-4.1, -4.0, -3.8], "range": [4.1, 4.0, 3.8], "range_without_RPBE": [0.0, 0.0, 0.1]}}}, "in_rev-vdW-DF2": {"apart": {"CH3OH*": "O to 1 Si", "CH3O*": "O to 1 Si", "H*": "H to 1 Si"}, "along_the_path": {"before": {"eV_against_the_top_on_the_structures_mesh": -0.29, "parting_O5–H6_Å": 0.99, "bonded": "O to 1 Si"}, "top": {"eV_against_the_top_on_the_structures_mesh": 0.0, "parting_O5–H6_Å": 1.27, "bonded": "O to 1 Si; H to 1 Pt"}, "after": {"eV_against_the_top_on_the_structures_mesh": -0.84, "parting_O5–H6_Å": 2.69, "bonded": "O to 1 Si; H to 1 Pt"}}, "at_the_top": {"bonds_to_the_slab_Å": {"O5–Si(s)": [1.78], "H6–Pt(s)": [1.88]}, "own_bonds_Å": {"C1–H2": 1.1, "C1–H3": 1.1, "C1–H4": 1.1, "C1–O5": 1.46}, "bader_charge_e": -0.31, "bader_charges_e": {"C1": 0.42, "H2": 0.05, "H3": 0.05, "H4": 0.05, "O5": -1.22, "H6": 0.35}, "work_function_eV": {"clean": 5.07, "with_it": 4.65}, "d_band_centre_of_the_bonded_atoms_when_clean_eV": -3.28, "largest_move_of_a_slab_atom_Å": 0.17, "wavenumbers_cm-1": "1157i 80 102 115 202 284 468 854 944 1129 1140 1332 1415 1426 1437 2943 3029 3060", "structure_Å": "C1 0.00 0.00 2.22; H2 0.38 0.39 3.16; H3 -0.89 -0.62 2.38; H4 0.77 -0.58 1.69; O5 -0.39 1.15 1.41; H6 0.52 1.70 0.72; Si(s) -1.21 1.05 -0.17; Pt(s) 0.77 2.29 -1.05"}}, "notes": ["No barrier was sought between the gas and its adsorbed state."], "run_times": ["a search for a fragment's poses with the learned potential PET-MAD (102 atoms): 312 s on 16 vCPUs (AMD EPYC).", "a search for a step's saddles with the learned potential PET-MAD (102 atoms): 1,142 s on 16 vCPUs (AMD EPYC).", "rev-vdW-DF2 search for a saddle and its ends in our DFT code, with the learned potential PET-MAD choosing the steps, 2 runs (102 atoms): 589 to 1,271 s each on 16 vCPUs (AMD EPYC, Intel Xeon).", "rev-vdW-DF2 relaxation of a slab in our DFT code (96 atoms): 43 s on 16 vCPUs (AMD EPYC).", "rev-vdW-DF2 single point on a slab in our DFT code, with a search for lower electronic states, 3 runs (96 to 102 atoms): 25 to 927 s each on 16 vCPUs (AMD EPYC, Intel Xeon).", "r²SCAN+rVV10 single point on a slab in our DFT code, with a search for lower electronic states, 2 runs (96 to 102 atoms): 137 to 175 s each on 16 vCPUs (AMD EPYC).", "optB88-vdW single point on a slab in our DFT code, with a search for lower electronic states, 2 runs (96 to 102 atoms): 42 to 52 s each on 16 vCPUs (AMD EPYC).", "RPBE single point on a slab in our DFT code, with a search for lower electronic states, 2 runs (96 to 102 atoms): 25 to 47 s each on 16 vCPUs (AMD EPYC, Intel Xeon).", "searches for saddles and their ends with a learned potential, and not DFT (102 atoms): 6 s on one shared H100.", "rev-vdW-DF2 force constants of an adsorbate by finite differences in our DFT code (102 atoms): 754 s on 16 vCPUs (AMD EPYC)."]}